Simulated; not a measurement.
{"material": "amorphous SiO₂/largely crystalline HfO₂ with an oxide layer of Ba, at 3.6×10¹⁴ cations/cm²", "family": "thinner and thicker dipole layers between amorphous silica and largely crystalline hafnia", "design": {"dopant": "Ba", "codopant": null, "share": 50, "cations": 4}, "added_cations_1e14_per_cm2": {"Ba": 3.63}, "method": "Learned potentials made this structure. NEP89 quenched the two films, and PET-MAD relaxed them, and then, with every mass set to 25 u, melted the middle of the stack at 5000 K, held it at 3200 K for 4.5 ps, cooled it to 1400 K in 9 ps and then to 100 K, and relaxed it. r²SCAN at 500 eV (PAW, Γ point, dipole correction) then relaxed it for up to 12 steps, towards 0.12 eV/Å. Atoms tagged 0 stayed where the potentials put them, and those tagged 2 moved as one body. The undoped stacks' and crystalline oxides' values were calculated beforehand in the DFT code, with the same PAW files. A threshold shift is the vacuum step of a blank, which is the same stack with a layer of HfO₂, less this stack's. The blank's layer has as many cations as this one. What HSE06 adds to the blank is taken from a blank with eight. No cell was tested for whether bonds still join the silica to the hafnia.", "check_against_measurements": "At this dose the method failed its check. With La, Al and Y, mean shifts from the blank were 0.165 V off, where predicting no shift gives 0.166, though the three came out in the measured order. From the stack with no layer, which wasn't the check's zero, they were 0.05 V off. The measured values were interpolated or scaled from other doses, and the other elements and quantities are unchecked at this one. No measured shift was compared for Ba.", "limits": "There is no silicon channel, gate metal or fixed charge, and the layer was put at the interface by hand. The potentials have no explicit long-range electrostatics. PET-MAD's energies favour large dipoles more than r²SCAN's do, so it probably exaggerates differences between layers. The slab's free faces can set its gap. The melt's height is fixed by an assumed volume for each oxide, which the added thickness mostly repeats.", "note": "This is one small glass. Its step scatters from glass to glass by 0.6 to 1.2 V, depending on the layer, so only the mean of many is a prediction. A state's shares are as the DFT code divides it among the atoms, and another division would give other shares.", "zero_of_the_shifts": "The blank only adds HfO₂ to HfO₂, which should shift nothing, yet its vacuum step lies 0.21 ± 0.05 V from that of the stack with no layer, for an unknown cause. So the zero of these shifts is unsure by about that much, and those from the blank were mostly more negative than the measured ones.", "threshold_shift_of_all_cells_V": {"mean": -0.871, "standard_error": 0.087, "cells": 127, "mean_from_the_stack_with_no_layer": -0.658}, "r2SCAN": {"vacuum_step_hafnia_less_silica_eV": -0.954, "slab_gap_eV": 4.569, "highest_filled_state_shares": {"O": 0.93, "Si": 0.01, "Hf": 0.05, "Ba": 0.02}, "lowest_empty_state_shares": {"O": 0.4, "Si": 0.0, "Hf": 0.6, "Ba": 0.0}, "threshold_shift_V": -0.36, "largest_force_left_eV_per_angstrom": 0.052, "dopants": {"Ba": {"effective_coordination_number": 5.01, "oxygen_bond_angstrom": 2.678, "share_of_its_oxygens_on_Si": 0.4, "share_of_its_oxygens_on_Hf": 0.6}}, "Si_O_Si_bridges": 47, "oxygens_on_one_Si": 3, "O_O_bonds": 0}, "structure_from_the_learned_potentials": {"cell_angstrom": [10.5, 10.5, 28.0], "elements": "O Si O Si O O O Si Si Si Si O O O O O O O Si O O O O O O O O Si Si O O O Si Si Si Si O O O O O Si O Si Si O O Si O O O Si Si Si O O Si O O O O O O O O O O Si Si O O Si O O O O Hf O Hf O Hf O O O O O O O Hf O O O O Hf O Hf Hf Hf Hf Hf O O O O O O O O Hf Hf O O O O O O O O Hf Hf O O Hf O Hf O O Hf O Hf O Hf O O Hf O Hf O Hf Hf O Hf O O O O O Ba Ba Ba O Ba", "tags": "11100011011101111000110011011101001011001111000111100000000100000100000112211211111112122112122122112222121111211122211212222222211211212212112211111111", "positions_angstrom": [[8.307, 6.093, 11.873], [3.007, 1.939, 12.168], [6.898, 2.502, 9.978], [8.991, 2.382, 6.33], [5.299, 9.043, 7.229], [9.316, 6.219, 5.244], [2.099, 0.724, 12.73], [8.62, 0.357, 11.574], [4.609, 7.704, 7.812], [2.002, 4.658, 11.43], [7.529, 3.011, 11.387], [1.82, 10.072, 10.03], [9.418, 9.768, 7.592], [10.005, 0.399, 12.485], [7.066, 5.425, 9.713], [2.494, 7.491, 10.415], [4.194, 5.386, 9.453], [3.86, 3.095, 8.118], [1.38, 1.75, 6.689], [6.755, 5.609, 5.237], [2.202, 3.355, 12.405], [4.683, 7.804, 9.44], [10.026, 8.776, 5.243], [5.055, 3.831, 5.978], [6.544, 4.192, 11.968], [8.78, 0.786, 9.974], [8.08, 2.36, 7.684], [3.998, 6.618, 10.541], [9.556, 5.19, 11.243], [0.537, 5.296, 11.888], [10.437, 7.407, 7.442], [7.76, 1.666, 12.278], [5.292, 5.45, 5.91], [2.692, 6.386, 6.261], [2.592, 0.799, 9.362], [8.342, 5.941, 8.87], [3.243, 5.636, 11.787], [9.692, 5.572, 9.674], [0.071, 2.704, 6.602], [8.96, 0.892, 5.626], [1.997, 4.23, 9.841], [0.91, 10.191, 13.03], [9.024, 3.65, 11.319], [1.371, 8.621, 10.591], [9.948, 10.167, 6.093], [8.339, 5.241, 7.429], [8.464, 3.611, 5.411], [7.65, 1.459, 8.972], [7.746, 9.6, 11.86], [1.09, 8.81, 12.193], [4.446, 1.913, 12.81], [4.161, 2.634, 6.595], [5.199, 0.071, 7.744], [8.218, 5.172, 5.81], [0.951, 0.298, 6.091], [2.693, 2.35, 5.924], [10.4, 7.28, 5.811], [2.547, 5.174, 7.354], [3.906, 0.121, 8.722], [10.441, 8.433, 9.822], [8.208, 7.57, 8.711], [5.4, 6.366, 7.277], [3.919, 6.022, 5.227], [6.625, 0.3, 8.452], [1.715, 1.569, 8.252], [3.107, 1.745, 10.548], [4.995, 1.237, 6.618], [9.597, 8.398, 8.442], [3.162, 4.442, 8.682], [3.12, 7.67, 7.155], [1.366, 6.71, 5.409], [6.792, 5.711, 11.287], [2.709, 4.061, 16.798], [1.79, 9.718, 22.769], [1.791, 6.22, 22.773], [0.026, 4.212, 16.915], [3.861, 4.469, 18.541], [1.788, 2.718, 22.769], [5.183, 8.277, 15.211], [0.177, 6.206, 19.136], [3.869, 0.991, 18.633], [2.66, 2.714, 18.977], [2.845, 9.65, 18.468], [5.713, 8.033, 17.476], [5.27, 0.984, 17.178], [4.195, 4.47, 20.76], [6.821, 2.763, 15.356], [9.445, 4.476, 20.758], [2.941, 7.969, 22.345], [5.324, 9.84, 19.173], [5.243, 4.448, 17.039], [9.448, 7.968, 20.76], [3.322, 8.49, 16.148], [2.937, 0.968, 22.342], [6.716, 0.971, 20.956], [9.803, 7.98, 18.559], [0.355, 9.718, 21.24], [5.606, 6.22, 21.244], [4.004, 8.002, 18.626], [6.602, 9.961, 17.571], [9.442, 0.975, 20.757], [1.47, 4.47, 20.955], [9.481, 9.722, 22.708], [9.479, 2.723, 22.709], [8.358, 9.435, 18.377], [9.483, 6.22, 22.715], [8.488, 6.58, 17.792], [5.427, 6.104, 19.099], [1.759, 9.822, 16.514], [9.49, 4.659, 18.523], [6.72, 4.471, 20.954], [2.995, 6.338, 18.283], [10.382, 2.706, 19.034], [6.675, 9.616, 15.605], [4.191, 0.97, 20.759], [7.042, 6.22, 22.772], [4.232, 9.721, 22.717], [2.646, 1.146, 16.867], [6.43, 2.736, 17.245], [8.187, 0.97, 22.341], [5.995, 6.451, 15.444], [4.232, 6.218, 22.713], [8.191, 7.969, 22.344], [1.475, 7.969, 20.953], [2.938, 4.468, 22.343], [7.039, 2.722, 22.77], [6.722, 7.968, 20.955], [5.602, 2.721, 21.243], [7.041, 9.719, 22.77], [9.515, 0.766, 18.636], [0.125, 0.941, 16.983], [5.603, 9.719, 21.244], [7.635, 4.218, 17.984], [0.222, 9.752, 19.197], [0.352, 2.72, 21.24], [5.493, 6.628, 11.485], [8.189, 4.47, 22.343], [1.466, 0.969, 20.953], [1.385, 2.689, 17.411], [0.354, 6.221, 21.244], [5.243, 2.735, 19.081], [6.545, 6.053, 17.368], [4.197, 7.976, 20.762], [4.229, 2.72, 22.712], [0.894, 9.946, 14.63], [4.628, 8.578, 13.468], [7.832, 1.267, 17.631], [1.592, 6.186, 15.975], [8.486, 0.916, 14.832], [5.284, 9.866, 11.555], [0.496, 8.299, 16.999], [4.947, 4.027, 14.178]]}, "structure_after_r2SCAN": {"cell_angstrom": [10.5, 10.5, 28.0], "elements": "O Si O Si O O O Si Si Si Si O O O O O O O Si O O O O O O O O Si Si O O O Si Si Si Si O O O O O Si O Si Si O O Si O O O Si Si Si O O Si O O O O O O O O O O Si Si O O Si O O O O Hf O Hf O Hf O O O O O O O Hf O O O O Hf O Hf Hf Hf Hf Hf O O O O O O O O Hf Hf O O O O O O O O Hf Hf O O Hf O Hf O O Hf O Hf O Hf O O Hf O Hf O Hf Hf O Hf O O O O O Ba Ba Ba O Ba", "tags": "11100011011101111000110011011101001011001111000111100000000100000100000112211211111112122112122122112222121111211122211212222222211211212212112211111111", "positions_angstrom": [[8.264, 6.088, 11.884], [2.872, 1.878, 12.195], [6.823, 2.56, 9.91], [8.991, 2.382, 6.33], [5.299, 9.043, 7.229], [9.316, 6.219, 5.244], [1.878, 0.752, 12.778], [8.444, 0.374, 11.553], [4.609, 7.704, 7.812], [1.941, 4.628, 11.393], [7.417, 3.038, 11.342], [1.803, 10.031, 9.986], [9.418, 9.768, 7.592], [9.821, 0.438, 12.41], [7.046, 5.462, 9.708], [2.461, 7.49, 10.453], [4.178, 5.386, 9.465], [3.86, 3.095, 8.118], [1.38, 1.75, 6.689], [6.755, 5.609, 5.237], [2.137, 3.344, 12.386], [4.642, 7.801, 9.437], [10.026, 8.776, 5.243], [5.055, 3.831, 5.978], [6.451, 4.223, 11.927], [8.692, 0.806, 9.974], [8.08, 2.36, 7.684], [3.953, 6.625, 10.546], [9.494, 5.167, 11.244], [0.48, 5.252, 11.877], [10.437, 7.407, 7.442], [7.572, 1.689, 12.222], [5.292, 5.45, 5.91], [2.692, 6.386, 6.261], [2.571, 0.772, 9.353], [8.342, 5.941, 8.87], [3.187, 5.596, 11.755], [9.673, 5.55, 9.683], [0.071, 2.704, 6.602], [8.96, 0.892, 5.626], [1.967, 4.212, 9.809], [0.671, 10.214, 12.998], [8.93, 3.642, 11.308], [1.33, 8.617, 10.599], [9.948, 10.167, 6.093], [8.339, 5.241, 7.429], [8.464, 3.611, 5.411], [7.602, 1.488, 8.959], [7.547, 9.634, 11.86], [0.953, 8.849, 12.161], [4.307, 1.82, 12.833], [4.161, 2.634, 6.595], [5.199, 0.071, 7.744], [8.218, 5.172, 5.81], [0.951, 0.298, 6.091], [2.693, 2.35, 5.924], [10.4, 7.28, 5.811], [2.547, 5.174, 7.354], [3.906, 0.121, 8.722], [10.416, 8.408, 9.822], [8.208, 7.57, 8.711], [5.4, 6.366, 7.277], [3.919, 6.022, 5.227], [6.625, 0.3, 8.452], [1.715, 1.569, 8.252], [3.019, 1.696, 10.576], [4.995, 1.237, 6.618], [9.597, 8.398, 8.442], [3.162, 4.442, 8.682], [3.12, 7.67, 7.155], [1.366, 6.71, 5.409], [6.745, 5.738, 11.275], [1.814, 4.056, 16.69], [0.869, 9.717, 22.605], [0.87, 6.219, 22.61], [-0.881, 4.182, 16.758], [2.984, 4.459, 18.38], [0.867, 2.717, 22.606], [4.374, 8.26, 15.076], [-0.714, 6.199, 18.973], [3.011, 1.016, 18.484], [1.768, 2.723, 18.856], [1.985, 9.645, 18.382], [4.911, 8.016, 17.33], [4.398, 1.003, 17.0], [3.274, 4.47, 20.596], [6.19, 2.79, 15.251], [8.524, 4.475, 20.595], [2.02, 7.968, 22.181], [4.452, 9.845, 19.0], [4.374, 4.441, 16.841], [8.527, 7.967, 20.596], [2.543, 8.445, 16.129], [2.016, 0.968, 22.178], [5.795, 0.97, 20.792], [8.913, 7.967, 18.394], [-0.566, 9.717, 21.076], [4.685, 6.219, 21.08], [3.157, 7.983, 18.424], [5.728, 9.974, 17.413], [8.52, 0.974, 20.593], [0.549, 4.47, 20.791], [8.56, 9.721, 22.544], [8.558, 2.722, 22.546], [7.493, 9.43, 18.182], [8.562, 6.219, 22.552], [7.627, 6.549, 17.624], [4.532, 6.106, 18.934], [0.935, 9.787, 16.522], [8.598, 4.65, 18.368], [5.799, 4.47, 20.79], [2.112, 6.329, 18.15], [9.498, 2.695, 18.878], [5.822, 9.632, 15.44], [3.27, 0.969, 20.596], [6.121, 6.219, 22.609], [3.311, 9.72, 22.554], [1.772, 1.145, 16.781], [5.571, 2.738, 17.069], [7.266, 0.97, 22.178], [5.239, 6.461, 15.294], [3.311, 6.217, 22.549], [7.27, 7.968, 22.18], [0.554, 7.968, 20.79], [2.017, 4.467, 22.18], [6.118, 2.721, 22.607], [5.801, 7.968, 20.792], [4.681, 2.72, 21.08], [6.12, 9.718, 22.606], [8.631, 0.756, 18.482], [-0.759, 0.914, 16.817], [4.682, 9.718, 21.081], [6.73, 4.213, 17.897], [-0.658, 9.744, 19.022], [-0.569, 2.72, 21.077], [5.437, 6.643, 11.492], [7.268, 4.47, 22.179], [0.545, 0.968, 20.789], [0.503, 2.682, 17.286], [-0.567, 6.22, 21.08], [4.353, 2.738, 18.919], [5.691, 6.033, 17.238], [3.276, 7.975, 20.599], [3.308, 2.719, 22.548], [0.46, 9.917, 14.556], [3.986, 8.482, 13.267], [6.941, 1.26, 17.524], [0.707, 6.149, 15.878], [7.775, 0.857, 14.776], [5.071, 9.848, 11.57], [-0.397, 8.276, 16.833], [4.559, 4.22, 13.925]]}, "run_times": ["melt and quench of 2 cells with the learned potential PET-MAD, 64 runs (152 atoms): 2,449 to 5,325 s each on 4 vCPUs (AMD EPYC, Intel Xeon).", "r²SCAN relaxation, 127 runs (152 atoms): 85 to 1,193 s each on 16 vCPUs (AMD EPYC, Intel Xeon).", "HSE06 single point, 4 runs (152 atoms): 328 to 542 s each on 16 vCPUs (AMD EPYC)."]}